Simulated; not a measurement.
{"formula": "Ca3Al2N4", "space_group": "P2_1/c", "property": "large polarons", "method": {"name": "r²SCAN, by Fröhlich's model and Feynman's solution of it, from the band masses, the Born charges and the vibrations at Γ", "program": "dft", "known_error": "In our tests on six simple semiconductors and halides, the electrons' coupling lay within 20% of the value that follows from measurements in five (listed by Devreese, arXiv:cond-mat/0004497) and was half of it in CuCl (whose measured phonon we took from memory), and holes, edges of d or f bands and compounds of Pb, Bi or Po weren't tested."}, "notes": ["Masses are in electron masses, at the polar phonons' energy from each band edge, and α is the Fröhlich coupling. The model leaves out short-range forces, which can trap a carrier whatever its α.", "Here k is in the reciprocal vectors of the cell that is given.", "The remaining notes are on the crystal's structure and ground state.", "The gap in r²SCAN is typically 20 to 30% too narrow, by our tests."], "structure": {"cell": {"a": 9.542, "b": 5.779, "c": 9.525, "beta": 111.7}, "sites": [["Ca", "4e", 0.0345, 0.1532, 0.1709], ["Ca", "4e", 0.3173, 0.6199, 0.8994], ["Ca", "4e", 0.4493, 0.0954, 0.8154], ["Al", "4e", 0.1192, 0.6107, 0.1086], ["Al", "4e", 0.2414, 0.1428, 0.9886], ["N", "4e", 0.1011, 0.1017, 0.4482], ["N", "4e", 0.1994, 0.011, 0.7981], ["N", "4e", 0.2032, 0.5983, 0.6056], ["N", "4e", 0.4384, 0.2383, 0.5632]], "relaxed_in": "r²SCAN", "starting_structure": "a measured one from the Crystallography Open Database"}, "values": {"electron_frohlich_coupling": 1.26, "electron_polaron_binding_meV": 82, "electron_polaron_mass_m_e": 0.54, "hole_frohlich_coupling": null, "hole_polaron_binding_meV": null, "hole_polaron_mass_m_e": null, "mean_longitudinal_polar_phonon_meV": 64}, "ground_state": {"method": "r²SCAN", "program": "dft", "energy_above_hull_meV_per_atom": 0, "magnetic_order": "none"}, "notes_on_the_results": {"notes": ["ε∞ is 5.11 and ε₀ is 15.4, and 1/ε∞ − 1/ε₀, as a mean over directions, is 0.131. The longitudinal polar modes that screen most lie between 36 and 110 meV. One mean stands for them only roughly.", "Electrons, at Γ: the conductivity mass is 0.43, and α uses ⟨√m⟩² = 0.41. Summed over the polar modes, α is 1.26, and with a mean phonon of 64 meV the length √(ħ/2mω) is 12.0 Å. The polaron is bound by 82.2 meV, and its mass is 0.54.", "Holes, at a point near k = (0.09, 0.33, 0.11): the conductivity mass is 5.2, and α uses ⟨√m⟩² = 5.6. Summed over the polar modes, α is 4.66, and with a mean phonon of 64 meV the length √(ħ/2mω) is 3.3 Å. The polaron is bound by 320 meV, and its mass is 19. With the band's anisotropy, the coupling adds to the polaron's mass, to first order, as α = 5.15 would in a round band. By direction and band, the masses run from about 2.0 to 17 or more, so one mass stands for them only roughly. So heavy a carrier, with so short a length, may really be a small polaron, which this model doesn't describe. The band is no ellipsoid, and by a rough estimate its warping could change the polaron's mass by over a fifth. None of these numbers for the holes counts as a value, since in some directions their band turns back short of the energy at which its mass is fitted, so that the fitted masses jump from one direction to the next, and since in r²SCAN another valley, or a flat stretch of the band, lies within 0.05 eV of their edge, and the model leaves that out.", "Each band within 0.12 eV of an edge is calculated out to 0.4 Å⁻¹ from it, and interpolated smoothly between the calculated directions. The conductivity mass is from the carriers' mean squared speed in those bands, by Boltzmann's weights. Their kT is set to two fifths of the phonons' energy, so that a parabolic band's current would be carried at that energy.", "For the coupling and the range of masses, a band is taken as a parabola in each direction, which understates α and the polaron's mass where it flattens further out. Where it doesn't reach the phonons' energy, the parabola is fitted where it comes nearest to that, and is rough. In the coupling, a split-off band counts by its Boltzmann factor at 300 K, or is left out if it's over 0.04 eV away and flat in some direction. A polaron's mass is the conductivity mass times the factor that Feynman's whole solution gives for the ellipsoid that best fits its band."]}, "run_times": {"this_property": ["r²SCAN DFPT Γ-point phonons, permittivity and Born charges with their ground state (36 atoms, 32 k-points, further k-points of its own for the field's response): 2.1 min on 16 vCPUs (AMD EPYC).", "r²SCAN single point with band energies, 2 runs (36 atoms, 24 k-points): 34 s (bands at 105 k-points) and 60 s (bands at 393 k-points) on 16 vCPUs (AMD EPYC).", "r²SCAN single point with band energies (36 atoms, 24 k-points, bands at 1 k-point): 16 s on 4 vCPUs (AMD EPYC).", "Together these used 59 vCPU-minutes."]}}